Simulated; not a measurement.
{"formula": "Ti2Co2BiSb", "space_group": "Pm", "property": "electric field gradients and quadrupole couplings", "method": {"name": "r²SCAN", "program": "dft", "known_error": "In our tests on 74 crystals, 83 quadrupole couplings of various elements lay typically 10% from the measured ones, and within 25% four times in five, though small ones can be far off."}, "notes": ["The gradients are for atoms at rest. Vzz is the tensor's principal value of largest size. A coupling is the size of eQVzz/h, for the isotope's tabulated quadrupole moment Q (Stone, IAEA, INDC(NDS)-0833, 2021, and for Bi arXiv:2503.19488). A site's number counts its element's sites in the structure's order. The gradients are calculated with harder PAW data than usual, which can change the gradients at elements other than Bi by about a tenth.", "Spin–orbit coupling is left out, which can move the gradients at and beside Bi and Sb. In our tests it moved some heavy elements' by next to nothing, and Bi's in Bi₂Se₃ by over half.", "The remaining notes are on the crystal's structure and ground state.", "r²SCAN puts the magnetic metals Cr, Fe and Co too low in energy beside many of their compounds, so one that has been made can seem unstable, most of all where that element is among its competing phases."], "caution": "Some of these results are doubtful; see the notes after them.", "structure": {"cell": {"a": 10.252, "b": 4.182, "c": 10.267, "beta": 109.5}, "sites": [["Ti", "1a", 0, 0, 0], ["Ti", "1a", 0.2448, 0, 0.7509], ["Ti", "1a", 0.4966, 0, 0.5038], ["Ti", "1a", 0.7462, 0, 0.2584], ["Ti", "1b", 0.1218, 0.5, 0.3845], ["Ti", "1b", 0.3713, 0.5, 0.1278], ["Ti", "1b", 0.6197, 0.5, 0.8759], ["Ti", "1b", 0.8744, 0.5, 0.6261], ["Co", "1a", 0.0015, 0, 0.752], ["Co", "1a", 0.2444, 0, 0.5075], ["Co", "1a", 0.5018, 0, 0.2585], ["Co", "1a", 0.7463, 0, 0.0022], ["Co", "1b", 0.1236, 0.5, 0.1221], ["Co", "1b", 0.3678, 0.5, 0.8736], ["Co", "1b", 0.6161, 0.5, 0.6236], ["Co", "1b", 0.8725, 0.5, 0.3853], ["Bi", "1a", 0.2466, 0, 0.2548], ["Bi", "1a", 0.4962, 0, 0.0034], ["Bi", "1a", 0.7476, 0, 0.7519], ["Bi", "1b", 0.873, 0.5, 0.1297], ["Sb", "1a", 0.9965, 0, 0.504], ["Sb", "1b", 0.1225, 0.5, 0.876], ["Sb", "1b", 0.371, 0.5, 0.6283], ["Sb", "1b", 0.6213, 0.5, 0.3796]], "relaxed_in": "r²SCAN", "starting_structure": "a calculated one from the Open Quantum Materials Database"}, "values": {"sites": {"Ti1": {"Vzz_1e21_V_per_m2": 0.37, "asymmetry": 0.77, "isotope": "49Ti", "quadrupole_coupling_size_MHz": 2.21, "highest_NQR_line_MHz": 0.443}, "Ti2": {"Vzz_1e21_V_per_m2": 0.39, "asymmetry": 0.26, "isotope": "49Ti", "quadrupole_coupling_size_MHz": 2.36, "highest_NQR_line_MHz": 0.501}, "Ti3": {"Vzz_1e21_V_per_m2": 0.74, "asymmetry": 0.73, "isotope": "49Ti", "quadrupole_coupling_size_MHz": 4.45, "highest_NQR_line_MHz": 0.899}, "Ti4": {"Vzz_1e21_V_per_m2": -0.39, "asymmetry": 0.18, "isotope": "49Ti", "quadrupole_coupling_size_MHz": 2.3, "highest_NQR_line_MHz": 0.492}, "Ti5": {"Vzz_1e21_V_per_m2": 0.63, "asymmetry": 0.16, "isotope": "49Ti", "quadrupole_coupling_size_MHz": 3.76, "highest_NQR_line_MHz": 0.804}, "Ti6": {"Vzz_1e21_V_per_m2": -0.68, "asymmetry": 0.78, "isotope": "49Ti", "quadrupole_coupling_size_MHz": 4.05, "highest_NQR_line_MHz": 0.812}, "Ti7": {"Vzz_1e21_V_per_m2": -0.32, "asymmetry": 0.84, "isotope": "49Ti", "quadrupole_coupling_size_MHz": 1.88, "highest_NQR_line_MHz": 0.373}, "Ti8": {"Vzz_1e21_V_per_m2": -0.53, "asymmetry": 0.26, "isotope": "49Ti", "quadrupole_coupling_size_MHz": 3.15, "highest_NQR_line_MHz": 0.67}, "Co1": {"Vzz_1e21_V_per_m2": 0.63, "asymmetry": 0.21, "isotope": "59Co", "quadrupole_coupling_size_MHz": 6.43, "highest_NQR_line_MHz": 1.37}, "Co2": {"Vzz_1e21_V_per_m2": 0.48, "asymmetry": 0.81, "isotope": "59Co", "quadrupole_coupling_size_MHz": 4.91, "highest_NQR_line_MHz": 0.978}, "Co3": {"Vzz_1e21_V_per_m2": -1.07, "asymmetry": 0.76, "isotope": "59Co", "quadrupole_coupling_size_MHz": 10.8, "highest_NQR_line_MHz": 2.18}, "Co4": {"Vzz_1e21_V_per_m2": 0.43, "asymmetry": 0.11, "isotope": "59Co", "quadrupole_coupling_size_MHz": 4.4, "highest_NQR_line_MHz": 0.941}, "Co5": {"Vzz_1e21_V_per_m2": -0.52, "asymmetry": 0.07, "isotope": "59Co", "quadrupole_coupling_size_MHz": 5.27, "highest_NQR_line_MHz": 1.13}, "Co6": {"Vzz_1e21_V_per_m2": -0.73, "asymmetry": 0.74, "isotope": "59Co", "quadrupole_coupling_size_MHz": 7.38, "highest_NQR_line_MHz": 1.49}, "Co7": {"Vzz_1e21_V_per_m2": 0.96, "asymmetry": 0.8, "isotope": "59Co", "quadrupole_coupling_size_MHz": 9.74, "highest_NQR_line_MHz": 1.94}, "Co8": {"Vzz_1e21_V_per_m2": 0.73, "asymmetry": 0.26, "isotope": "59Co", "quadrupole_coupling_size_MHz": 7.39, "highest_NQR_line_MHz": 1.57}, "Bi1": {"Vzz_1e21_V_per_m2": 2.63, "asymmetry": 0.3, "Vzz_axis": "at 86° to its shortest bond (to Co)", "isotope": "209Bi", "quadrupole_coupling_size_MHz": 26.8, "highest_NQR_line_MHz": 4.43}, "Bi2": {"Vzz_1e21_V_per_m2": 3.08, "asymmetry": 0.47, "Vzz_axis": "at 83° to its shortest bond (to Co)", "isotope": "209Bi", "quadrupole_coupling_size_MHz": 31.4, "highest_NQR_line_MHz": 5.14}, "Bi3": {"Vzz_1e21_V_per_m2": -1.76, "asymmetry": 0.38, "Vzz_axis": "at 27° to its shortest bond (to Co)", "isotope": "209Bi", "quadrupole_coupling_size_MHz": 18.0, "highest_NQR_line_MHz": 2.96}, "Bi4": {"Vzz_1e21_V_per_m2": 4.33, "asymmetry": 0.48, "Vzz_axis": "towards a neighbouring Co", "isotope": "209Bi", "quadrupole_coupling_size_MHz": 44.2, "highest_NQR_line_MHz": 7.23}, "Sb1": {"Vzz_1e21_V_per_m2": -0.58, "asymmetry": 0.23, "isotope": "121Sb", "quadrupole_coupling_size_MHz": 7.67, "highest_NQR_line_MHz": 2.28}, "Sb2": {"Vzz_1e21_V_per_m2": -1.38, "asymmetry": 0.31, "isotope": "121Sb", "quadrupole_coupling_size_MHz": 18.2, "highest_NQR_line_MHz": 5.35}, "Sb3": {"Vzz_1e21_V_per_m2": 1.57, "asymmetry": 0.2, "isotope": "121Sb", "quadrupole_coupling_size_MHz": 20.6, "highest_NQR_line_MHz": 6.13}, "Sb4": {"Vzz_1e21_V_per_m2": 1.93, "asymmetry": 0.19, "isotope": "121Sb", "quadrupole_coupling_size_MHz": 25.3, "highest_NQR_line_MHz": 7.54}}}, "ground_state": {"method": "r²SCAN", "program": "dft", "energy_above_hull_meV_per_atom": 2, "magnetic_order": "none"}, "notes_on_the_results": {"notes": ["By Löwdin's projections, Bi1's p orbital along the axis of Vzz holds 1.27 electrons, and the two across it 1.27 each on average; Bi2's p orbital along the axis of Vzz holds 1.27 electrons, and the two across it 1.27 each on average; Bi4's p orbital along the axis of Vzz holds 1.27 electrons, and the two across it 1.28 each on average. These counts move charge from anions to cations, so they compare only between sites with like neighbours, and to about 0.03 electron. In our tests an imbalance of under 0.2 electron followed the gradient poorly.", "Where the asymmetry is near 1, Vzz's sign and axis say little.", "The remaining notes are on the crystal's structure and ground state.", "Without spin–orbit coupling, a narrow gap in r²SCAN of a compound of Sb, Te, Hg or Tl can be too wide as well as too narrow."]}, "run_times": {"this_property": ["r²SCAN single point with electric field gradients (24 atoms, 100 k-points, 800 eV cutoff): 3.4 min on 16 vCPUs (AMD EPYC).", "r²SCAN single point (24 atoms, 100 k-points): 68 s on 16 vCPUs (AMD EPYC).", "Together these used 73 vCPU-minutes."]}}